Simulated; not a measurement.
{"material": "amorphous B₆₉Si₂₂Ge₉ oxide", "family": "silicate glasses and oxynitrides", "design": {"base": "B", "second": "Si", "second_percent": 22, "third": "Ge", "third_percent": 9, "fourth": null, "fourth_percent": 0, "nitrogen": 0}, "nominal_atomic_percent": {"B": 25.99, "Ge": 3.39, "O": 62.34, "Si": 8.29}, "method": "One cell of this glass, which learned potentials quenched from the melt and DFT then relaxed. One cell's values scatter about the glass's. Springs kept the hot anions from pairing. So fast a quench leaves more disorder than a real glass has, and the composition may really crystallise or unmix. VASP then calculated the cells in r²SCAN+rVV10 at one k-point, without spin. A cell counts as relaxed if no force is over 0.15 eV/Å. A learned potential proposes how the ions follow a strain or a field, and directions in which it slides are pinned. That can leave one cell's modulus a fifth too high. The moduli are Voigt's averages, an upper bound. Neighbours are counted within 1.32 times the cation's usual distance to its three nearest anions, and their means are over the cations. The mean bond length averages each kind of bond's median. The formation energy is from the elements' crystals and molecules, whose runs had their own cutoff and k-meshes, with no correction. The electrons' responses are plain r²SCAN's. The spectrum is of independent electrons on a finer mesh, with the empty bands raised by HSE06's shift. Tauc's line is fitted where α is 30,000 to 200,000 per cm, and no gap is given where it ends well below the cells' lowest transitions. The index is at 633 nm, from ε∞ in a finite field, with that spectrum's dispersion.", "check_against_measurements": {"summary": "Against measurements on dense films and bulk glasses of oxides and oxynitrides, this method's mean error, and its root-mean-square error in a change, were: density 1% low and 5% (45 cases); Young's modulus 18% low and 21% (29 cases); index 1% high and 3% (34 cases); dielectric constant κ 3% low and 37% (76 cases); Tauc gap 13% low and 23% (31 cases, and 1 with no value). Over amorphous materials of all sorts, they were 1% high and 2% for 50 bond lengths, and 1% high and 13% for 53 coordination numbers. No formation energy or thermal conductivity was compared.", "properties": {"density": {"bar": "met", "least_change_taken_as_resolved": "12%"}, "Young's modulus": {"bar": "missed, with an error in a change of 21% (23% among films), against a bar of 11% and 64% for predicting no change", "least_change_taken_as_resolved": "26%"}, "refractive index": {"bar": "missed, with an error in a change of 4.1% among films, against a bar of 3.5% and 19% for predicting no change", "least_change_taken_as_resolved": "7%"}, "dielectric constant κ": {"bar": "missed, with an error in a change of 37% (45% among films), against a bar of 15% and 90% for predicting no change", "least_change_taken_as_resolved": "57%"}, "Tauc gap": {"bar": "missed, with an error in a change of 23%, against a bar of 9% and 39% for predicting no change", "least_change_taken_as_resolved": "26%"}, "mean bond length": {"bar": "missed, with an error in a change of 2.7% among films, against a bar of 2% and 22% for predicting no change", "least_change_taken_as_resolved": "4%"}, "mean coordination number": {"bar": "missed, with an error in a change of 13% (15% among films), against a bar of 10% and 69% for predicting no change", "least_change_taken_as_resolved": "17%"}}}, "atoms_in_the_cell": {"B": 26, "Ge": 3, "O": 61, "Si": 8}, "density_g_per_cm3": 1.969, "youngs_modulus_gpa": 23.836, "mean_coordination": 3.297, "mean_bond_length_angstrom": 1.471, "formation_energy_ev_per_atom": -2.55, "static_dielectric_constant": 3.346, "refractive_index": 1.444, "tauc_gap_ev": 7.263, "bulk_modulus_gpa": 13.435, "shear_modulus_gpa": 9.896, "electronic_dielectric_constant": 2.062, "hse06_gap_between_levels_at_gamma_ev": 6.924, "failures": [], "structure_from_the_learned_potential": {"cubic_cell_side_angstrom": 11.255, "positions_angstrom": {"B": [[4.934, 10.909, 4.001], [9.961, 9.511, 7.403], [7.027, 11.066, 5.575], [10.016, 0.012, 2.53], [1.054, 5.043, 10.321], [8.949, 7.515, 3.566], [0.783, 10.406, 6.431], [4.929, 6.798, 10.184], [8.94, 9.883, 4.289], [7.972, 5.575, 4.749], [10.43, 5.599, 0.219], [8.775, 1.691, 1.275], [2.758, 11.17, 5.214], [8.248, 2.894, 7.273], [10.151, 3.786, 1.97], [10.802, 7.158, 7.556], [4.154, 6.18, 2.72], [2.936, 6.025, 0.366], [3.094, 4.191, 9.417], [9.332, 5.213, 6.926], [7.892, 9.43, 0.896], [7.561, 0.261, 10.829], [2.18, 6.372, 4.183], [3.134, 2.504, 2.136], [3.44, 2.34, 10.931], [2.57, 9.867, 7.894]], "Ge": [[3.344, 2.552, 4.896], [1.07, 10.369, 1.164], [5.798, 7.653, 1.44]], "O": [[5.936, 0.058, 4.805], [8.675, 5.821, 5.899], [9.102, 3.946, 7.364], [10.377, 5.872, 7.503], [4.049, 4.341, 8.475], [9.159, 10.363, 8.083], [8.283, 6.323, 3.662], [3.302, 1.416, 9.939], [7.011, 4.602, 4.642], [9.248, 2.957, 1.39], [10.271, 5.032, 1.439], [9.91, 8.185, 7.703], [5.226, 6.717, 8.863], [8.688, 1.71, 7.79], [2.966, 8.859, 7.05], [4.707, 3.419, 5.471], [5.935, 7.113, 11.041], [3.533, 6.258, 3.93], [4.192, 10.639, 0.099], [1.777, 7.258, 5.135], [7.29, 8.497, 1.721], [3.779, 2.08, 3.261], [1.638, 5.674, 0.146], [8.244, 10.808, 5.003], [3.307, 6.31, 6.992], [0.895, 7.409, 7.579], [3.016, 1.129, 5.826], [6.995, 2.961, 6.713], [1.25, 5.61, 3.525], [1.568, 10.866, 10.818], [9.236, 9.32, 0.673], [10.962, 4.905, 10.399], [3.43, 5.873, 1.61], [1.398, 10.535, 7.666], [7.295, 0.221, 9.501], [3.63, 6.527, 10.551], [3.472, 3.657, 10.639], [8.12, 1.388, 0.112], [1.826, 3.423, 4.774], [5.789, 5.351, 6.793], [9.921, 7.632, 2.631], [7.186, 10.441, 0.352], [8.913, 0.77, 2.281], [10.145, 6.921, 0.068], [1.792, 4.575, 9.265], [4.324, 8.567, 1.641], [3.718, 10.516, 4.52], [8.613, 8.556, 4.404], [1.498, 10.63, 5.293], [2.095, 3.388, 2.151], [3.566, 1.94, 0.975], [11.145, 0.239, 1.772], [6.913, 11.194, 6.925], [2.511, 10.417, 2.133], [10.932, 3.476, 3.067], [0.493, 8.732, 1.086], [5.506, 6.42, 2.641], [5.108, 10.832, 2.649], [9.965, 10.277, 3.457], [10.76, 9.968, 6.365], [3.352, 10.196, 8.947]], "Si": [[8.026, 0.256, 8.062], [4.035, 10.158, 1.633], [1.193, 3.997, 3.375], [2.235, 7.458, 6.681], [10.25, 8.123, 1.147], [6.124, 4.056, 5.89], [3.084, 11.089, 10.263], [4.573, 5.711, 7.773]]}}, "structure_relaxed_by_dft": {"cubic_cell_side_angstrom": 11.275, "positions_angstrom": {"B": [[4.95, 10.924, 4.005], [9.977, 9.53, 7.418], [7.041, 11.08, 5.591], [10.043, 0.012, 2.549], [1.05, 5.081, 10.323], [8.965, 7.527, 3.562], [0.782, 10.413, 6.428], [4.924, 6.845, 10.204], [8.968, 9.896, 4.31], [7.994, 5.573, 4.731], [10.439, 5.625, 0.21], [8.785, 1.69, 1.289], [2.761, 11.181, 5.204], [8.276, 2.891, 7.283], [10.164, 3.794, 1.974], [10.838, 7.169, 7.573], [4.155, 6.192, 2.72], [2.928, 6.06, 0.375], [3.096, 4.205, 9.437], [9.392, 5.196, 6.909], [7.904, 9.447, 0.91], [7.57, 0.254, 10.856], [2.182, 6.386, 4.188], [3.134, 2.506, 2.141], [3.43, 2.33, 10.95], [2.572, 9.863, 7.907]], "Ge": [[3.352, 2.568, 4.901], [1.076, 10.389, 1.175], [5.811, 7.67, 1.447]], "O": [[5.956, 0.042, 4.81], [8.761, 5.781, 5.85], [9.145, 3.938, 7.368], [10.409, 5.883, 7.504], [4.068, 4.363, 8.509], [9.164, 10.375, 8.093], [8.28, 6.343, 3.649], [3.312, 1.401, 9.954], [7.005, 4.624, 4.65], [9.248, 2.96, 1.415], [10.288, 5.03, 1.418], [9.949, 8.2, 7.725], [5.202, 6.752, 8.878], [8.695, 1.702, 7.804], [2.977, 8.863, 7.057], [4.717, 3.425, 5.495], [5.939, 7.166, 11.054], [3.539, 6.279, 3.935], [4.193, 10.642, 0.101], [1.776, 7.265, 5.15], [7.307, 8.505, 1.735], [3.793, 2.097, 3.268], [1.632, 5.704, 0.137], [8.26, 10.801, 5.033], [3.316, 6.307, 6.993], [0.913, 7.419, 7.602], [3.003, 1.133, 5.804], [7.022, 2.976, 6.72], [1.253, 5.624, 3.525], [1.574, 10.884, 10.848], [9.254, 9.352, 0.706], [10.976, 4.951, 10.396], [3.416, 5.887, 1.619], [1.4, 10.528, 7.665], [7.31, 0.216, 9.524], [3.629, 6.573, 10.587], [3.448, 3.648, 10.654], [8.131, 1.381, 0.124], [1.839, 3.449, 4.779], [5.805, 5.355, 6.822], [9.952, 7.641, 2.638], [7.194, 10.448, 0.352], [8.937, 0.76, 2.288], [10.141, 6.951, 0.073], [1.8, 4.611, 9.274], [4.338, 8.585, 1.665], [3.734, 10.527, 4.528], [8.636, 8.566, 4.408], [1.501, 10.636, 5.293], [2.094, 3.395, 2.16], [3.54, 1.927, 0.978], [11.18, 0.244, 1.797], [6.921, 11.215, 6.941], [2.518, 10.436, 2.146], [10.95, 3.495, 3.073], [0.494, 8.753, 1.089], [5.513, 6.42, 2.629], [5.112, 10.867, 2.648], [9.996, 10.302, 3.486], [10.768, 9.995, 6.376], [3.343, 10.19, 8.971]], "Si": [[8.032, 0.249, 8.082], [4.042, 10.177, 1.641], [1.193, 4.011, 3.379], [2.246, 7.461, 6.69], [10.269, 8.146, 1.155], [6.137, 4.065, 5.906], [3.089, 11.094, 10.281], [4.581, 5.726, 7.787]]}}, "run_times": ["melt and quench on the learned potential PET-MAD-S 1.6 (with VASP's single points, to correct its pressure), 6 runs (98 to 101 atoms): 6,096 to 7,415 s each on 4 vCPUs (AMD EPYC).", "r²SCAN+rVV10 relaxation in VASP, 6 runs (98 to 101 atoms): 652 to 3,924 s each on 16 vCPUs (AMD EPYC, Intel Xeon).", "r²SCAN response to a field in VASP, 4 runs (98 to 101 atoms): 742 to 968 s each on 16 vCPUs (Intel Xeon).", "r²SCAN response to a field in VASP (again, by damped steps, as the Born charges had missed their sum rule), 3 runs (98 to 101 atoms): 1,365 to 2,674 s each on 16 vCPUs (AMD EPYC, Intel Xeon).", "r²SCAN+rVV10 force constants in VASP, 4 runs (98 to 101 atoms): 1,196 to 1,586 s each on 16 vCPUs (AMD EPYC).", "r²SCAN+rVV10 elastic constants in VASP, 6 runs (98 to 101 atoms): 1,337 to 2,580 s each on 16 vCPUs (AMD EPYC, Intel Xeon).", "HSE06 levels in VASP, 4 runs (98 to 101 atoms): 111 to 211 s each on 16 vCPUs (AMD EPYC, Intel Xeon).", "r²SCAN optical spectrum in VASP, 4 runs (98 to 101 atoms): 444 to 508 s each on 16 vCPUs (AMD EPYC, Intel Xeon)."]}